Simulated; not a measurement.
{"formula": "CuAuS", "space_group": "Cmcm", "property": "elastic stiffness", "method": {"name": "r²SCAN, from the stresses under strains of about 1% with the atoms relaxed, at 0 K", "program": "dft", "known_error": "In our tests of r²SCAN on semiconductors and insulators without moments, the bulk modulus was typically 6% from the measured one (167 crystals), and the shear modulus 4%, mostly too high (57)."}, "notes": ["The constants are the independent ones, in Voigt's notation, with x along a and y in the plane of a and b.", "The first three moduli are a polycrystal's, as Hill's means of Reuss's and Voigt's bounds, and they give the sound speeds and the Debye temperature. The hydrostatic bulk modulus is a single crystal's, in the limit of zero pressure. The minimum conductivity is Cahill's estimate of what vibrations alone would carry in the same solid fully disordered, at high temperature, and isn't the crystal's.", "An elastically stable crystal can still have unstable vibrations.", "The values leave out spin–orbit coupling.", "The remaining notes are on the crystal's structure and ground state.", "r²SCAN puts Cu's and Ag's filled d levels too high, so such a compound's gap is typically 0.6 to 1.1 eV too narrow, and can close."], "caution": "Some of these results are doubtful; see the notes after them.", "structure": {"cell": {"a": 4.121, "b": 8.576, "c": 6.991}, "sites": [["Cu", "4c", 0, 0.2377, 0.25], ["Au", "4a", 0, 0, 0], ["S", "4c", 0, 0.8218, 0.25]], "relaxed_in": "r²SCAN", "starting_structure": "a calculated one from the Alexandria database"}, "values": {"bulk_modulus_GPa": 68.6, "shear_modulus_GPa": 11.4, "young_modulus_GPa": 32.3, "poisson_ratio": 0.42, "elastically_stable": true, "elastic_constants_GPa": {"C11": 135, "C12": 54.7, "C13": 42.5, "C22": 85.1, "C23": 68.4, "C33": 77.3, "C44": 24.8, "C55": 3.0, "C66": 6.9}, "density_g_per_cm3": 7.86, "hydrostatic_bulk_modulus_GPa": 67.3, "bulk_modulus_bounds_GPa": [67.3, 69.8], "shear_modulus_bounds_GPa": [7.0, 15.7], "universal_anisotropy_index": 6.2, "bulk_over_shear_modulus": 6.04, "young_moduli_along_x_y_z_GPa": [99.3, 21.9, 22.3], "linear_compressibilities_along_x_y_z_per_TPa": [3.73, 2.09, 9.04], "longitudinal_sound_speed_km_per_s": 3.26, "transverse_sound_speed_km_per_s": 1.2, "mean_sound_speed_km_per_s": 1.36, "debye_temperature_K": 148, "minimum_lattice_thermal_conductivity_W_per_m_K": 0.42}, "ground_state": {"method": "r²SCAN", "program": "dft", "energy_above_hull_meV_per_atom": 40, "magnetic_order": "none"}, "notes_on_the_results": {"notes": ["The crystal is so anisotropic that its polycrystal's shear modulus, and what follows from that, is only a rough guide."]}, "run_times": {"this_property": ["r²SCAN relaxation in a fixed cell for the elastic constants, 7 runs (6 atoms, 400 k-points): from 8 s (2 steps) to 14 s (4 steps) on 16 vCPUs (AMD EPYC), summing to 83 s."]}}